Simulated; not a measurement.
{"formula": "La5PdAu2", "space_group": "Pbam", "property": "Bader charges", "method": {"name": "r²SCAN, with Bader's analysis of the density", "program": "our DFT code", "known_error": "In our tests on over 100 crystals, our DFT code's and VASP's mean charges of an element differed by 0.01 e in the median, and by about 0.3 e at most, in perchlorates, where our DFT code's match a calculation with all the electrons."}, "notes": ["Sites are numbered by element in the order of the structure's list, and are given only where an element's atoms differ by 0.05 e or more.", "A Bader charge is not an oxidation state: in a salt it's usually smaller, and in an alloy it also counts how the atoms share the space.", "Our own script averages the atoms' charges, and gives any maximum of the density on a bond between two like atoms of a non-metal or metalloid to those atoms.", "Electrons between the atoms, as in an electride, count as an atom's unless the density has a maximum there.", "The values leave out spin–orbit coupling."], "structure": {"cell": {"a": 9.357, "b": 12.495, "c": 4.144}, "sites": [["La", "2a", 0, 0, 0], ["La", "4g", 0.1501, 0.2894, 0], ["La", "4h", 0.1859, 0.5805, 0.5], ["Pd", "2c", 0, 0.5, 0], ["Au", "4h", 0.0714, 0.821, 0.5]], "relaxed_in": "r²SCAN", "starting_structure": "a calculated one from the Alexandria database"}, "values": {"mean_charges_e": {"La": 1.11, "Pd": -1.73, "Au": -1.9}, "charges_of_unlike_sites_e": {"La1": 0.93, "La2": 1.26, "La3": 1.04}, "mean_basin_volumes_Å3": {"La": 27.2, "Pd": 31.8, "Au": 37.2}}, "ground_state": {"method": "r²SCAN", "program": "our DFT code", "energy_above_hull_meV_per_atom": 52, "magnetic_order": "none"}, "run_times": {"this_property": ["Our DFT code, r²SCAN single point with Bader charges (16 atoms, 192 k-points): 27 s on 16 vCPUs (Intel Xeon)."]}}